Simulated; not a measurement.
{"formula": "Ca3AgAl3", "space_group": "C2/m", "property": "orbital make-up of the electronic states", "method": {"name": "r²SCAN, with Löwdin's projections of the states", "program": "our DFT code", "known_error": "In our tests on 61 crystals, our DFT code and VASP agreed within 0.05 eV on a centre and 1 point on a share nine times in ten, but another choice of orbitals often changes a share by 10 to 60% of itself, and typically moves a centre by 0.1 eV, or by 0.3 for an early metal's d and 0.7 for a metal's p."}, "notes": ["Our DFT code projects the states on free atoms' orbitals, made orthogonal by Löwdin's method, and our own script averages over energy, so counts and shares are approximate.", "A shell's centre is the mean energy of the middle 80% of its filled states, over all its element's atoms, and its marks are the means around their 10% and 90% points. Its count includes its share of the bonds, so a formally empty shell has one too.", "Energies are from the Fermi level, and states are counted down to −12 eV, or −17 for Al 3p. A shell may have gaps between its marks, so its centre is a mean and needn't be a level. Weight in a distant band can pull a mark far out, and the centre too.", "Densities of states are of both spins, and are converged to about 5%, except beside narrow peaks and in dips. Those at the Fermi level are averaged over about 0.1 eV, so beside a steep edge they take in its tail.", "The rest of the states lies in shells that aren't named, such as most elements' outer s, or in no orbital, as between the atoms. Most metals' empty p shells aren't projected on, so their neighbours' counts and shares take in part of that weight.", "The empty d shell of Ca is projected on for the shares, and not for the counts.", "The d shell of Ca is wide enough to take in part of the neighbours' states, so its weight at the Fermi level can be too high."], "structure": {"cell": {"a": 11.038, "b": 4.646, "c": 15.105, "beta": 110.68}, "sites": [["Ca", "4i", 0.0303, 0, 0.3811], ["Ca", "4i", 0.1048, 0, 0.9228], ["Ca", "4i", 0.2496, 0, 0.2298], ["Ag", "4i", 0.2527, 0, 0.5995], ["Al", "4i", 0.3652, 0, 0.461], ["Al", "4i", 0.3999, 0, 0.9214], ["Al", "4i", 0.4495, 0, 0.7641]], "relaxed_in": "r²SCAN", "starting_structure": "a calculated one from the Alexandria database"}, "values": {"filled_shells": {"Ag 4d": {"electrons_per_atom": 9.8, "centre_eV": -5.3, "lower_mark_eV": -5.9, "upper_mark_eV": -4.6}, "Al 3p": {"electrons_per_atom": 2.9, "centre_eV": -1.69, "lower_mark_eV": -4.8, "upper_mark_eV": -0.3}}, "states_at_the_fermi_level_per_eV_per_atom": 0.65, "mean_states_per_eV_per_atom_in_ranges_from_the_fermi_level": {"−1.5 to 0 eV": 0.59, "−0.3 to 0 eV": 0.65, "0 to 0.3 eV": 0.62, "0 to 1.5 eV": 0.53}, "shares_at_the_fermi_level_percent": {"Al 3p": 55, "Ca 3d": 32, "Ag 4d": 1, "the rest": 11}, "states_at_the_fermi_level_per_eV_per_atom_of_its_element": {"Ca 3d": 0.49, "Ag 4d": 0.063, "Al 3p": 0.83}}, "ground_state": {"method": "r²SCAN", "program": "our DFT code", "energy_above_hull_meV_per_atom": 63, "magnetic_order": "none"}, "notes_on_the_results": {"notes": ["Within 1.5 eV of the Fermi level the density of states, per eV and atom and averaged over about 0.1 eV, is highest (0.71) at −0.65 eV. Within 1.5 eV of the Fermi level it is lowest (0.37) at +0.85 eV."]}, "run_times": {"this_property": ["Our DFT code, r²SCAN single point with density of states, 2 runs (14 atoms, 9×9×9 k-mesh, 16×16×16 k-mesh for the density of states): 5.9 to 7.2 min each on 16 vCPUs (AMD EPYC).", "Of these, the runs added for the analysis of the shells (methods run: r²SCAN) used 94 vCPU-minutes.", "Of these, the runs added for the analysis of the Fermi level (methods run: r²SCAN) used 1.9 vCPU-hours.", "A calculation may also rest on runs that weren't added for it."]}}